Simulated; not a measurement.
{"formula": "Nb3TeI4Cl3", "space_group": "P3m1", "property": "spin–orbit splittings at the band edges", "method": {"name": "r²SCAN with spin–orbit coupling", "program": "dft", "known_error": "In our tests on 11 semiconductors with no atom heavier than tellurium, r²SCAN's split-off energies were typically 5% under the measured ones (in Carrier and Wei, arXiv:cond-mat/0403409), while its gaps are usually too narrow, and its spin splittings have had only one test against measurement (Sakano et al., arXiv:1205.3005)."}, "notes": ["The bands, and so the gap, were made self-consistent with spin–orbit coupling, with no atom moved.", "Coordinates of k are in the reciprocal axes of the conventional cell."], "caution": "The crystal's structure or ground state is in some doubt; see the notes after the results.", "values": {"r²SCAN_gap_without_the_coupling_eV": 0.93, "r²SCAN_gap_with_the_coupling_eV": 0.9, "valence_top_at": "near k = (0.25, 0.02, 0.13)", "conduction_bottom_at": "M", "valence_spin_splitting_meV": 32, "conduction_spin_splitting_meV": 0, "conduction_spin_splitting_coefficient_α_eV_Å": "under 0.05"}, "structure": {"cell": {"a": 7.464, "c": 6.694}, "sites": [["Nb", "3d", 0.1306, 0.8694, 0], ["Te", "1a", 0, 0, 0.3154], ["I", "1b", "1/3", "2/3", 0.764], ["I", "3d", 0.5025, 0.4975, 0.2299], ["Cl", "3d", 0.8428, 0.1572, 0.7696]], "relaxed_in": "r²SCAN+rVV10", "starting_structure": "a calculated one, made by putting other elements into a structure from the Materials Project or the Crystallography Open Database and relaxing it with the learned potential PET-OMat"}, "ground_state": {"method": "r²SCAN+rVV10", "program": "dft", "energy_above_hull_meV_per_atom": 2, "magnetic_order": "none"}, "notes_on_the_results": {"notes": ["Without the coupling, neither edge is a threefold level that lies clear of the other bands, so no split-off energy is given.", "Spins at the valence edge: the band's two branches lie 32 meV apart. The edge is a valley away from the k-points at which time reversal makes them meet, so it has no linear coefficient.", "Spins at the conduction edge: the band's two branches lie within 1 meV of each other. Near M they have no splitting that is linear in k, or one with a coefficient under 0.05 eV Å. The fit gives about 0.049, which is too small to be resolved here.", "The remaining notes are on the crystal's structure and ground state.", "At its size, the gap in r²SCAN+rVV10 is typically 20 to 40% too narrow, by our tests, and can be under half the real one."]}, "run_times": {"this_property": ["r²SCAN single point, 2 runs (11 atoms): 21 s (36 k-points) and 37 s (150 k-points) on 4 vCPUs (Intel Xeon).", "r²SCAN single point with band energies (11 atoms, 5×5×5 k-mesh, bands at 80 k-points): 10 s on 16 vCPUs (AMD EPYC).", "r²SCAN single point with band energies (11 atoms, 5×5×5 k-mesh, bands at 38 k-points): 70 s on 4 vCPUs (Intel Xeon).", "r²SCAN+SOC single point with band energies (11 atoms, 4×4×4 k-mesh, with a search for the band edges over many further k-points): 73 s on 16 vCPUs (Intel Xeon).", "Together these used 31 vCPU-minutes."]}}